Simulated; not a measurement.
{"formula": "AgNiSbS3", "space_group": "P2_12_12_1", "property": "relaxed structure and formation energy", "method": {"name": "r²SCAN", "program": "dft", "known_error": "On compounds other than oxides and halides in our tests, it missed measured formation enthalpies by 0.06 eV per atom and volumes by 1.6% on average. Its competing phases and elements may have used any of our builds. Put on one zero, their energies agreed within 0.13 meV per atom in nine of ten, but about one magnetic run in fifty ended in another state."}, "notes": ["A learned potential took the relaxation's first steps, and DFT finished it. No distortion of lower symmetry was looked for, except any that an order of spins or orbitals brings, so the crystal may be unstable against one.", "The values with spin–orbit coupling rest on a further run, with no atom moved. All the others leave it out.", "The hull is built from a list of measured and predicted phases of these elements, in the same method. Most of those were relaxed by a learned potential and then loosely by DFT, which in a few left the potential's cell as it was.", "In our tests the cohesive energies of 22 transition metals missed by 0.4 eV per atom on average, and a compound carries its elements' errors in proportion.", "A label such as S1 counts that element's sites, in the structure's order.", "Our list of phases has no other structure of this formula, so none was compared.", "r²SCAN puts Cu's and Ag's filled d levels too high, so such a compound's gap is typically 0.6 to 1.1 eV too narrow, and can close."], "caution": "Some of these results are doubtful; see the notes after them.", "structure": {"cell": {"a": 5.075, "b": 7.727, "c": 13.024}, "sites": [["Ag", "4a", 0.0277, 0.1283, 0.4399], ["Ni", "4a", 0.018, 0.6125, 0.7445], ["Sb", "4a", -0.0054, 0.1524, 0.1333], ["S", "4a", 0.1638, 0.1246, 0.911], ["S", "4a", 0.1952, 0.3563, 0.7097], ["S", "4a", 0.2126, 0.6047, 0.8942]], "relaxed_in": "r²SCAN", "before_relaxation": {"source": "a calculated one from the Open Quantum Materials Database", "space_group": "P2_12_12_1", "cell": {"a": 5.076, "b": 7.792, "c": 13.003}, "sites": [["Ag", "4a", 0.0243, 0.1031, 0.4428], ["Ni", "4a", 0.0223, 0.6306, 0.7441], ["Sb", "4a", 0.0065, 0.1381, 0.1353], ["S", "4a", 0.1673, 0.1429, 0.9107], ["S", "4a", 0.1933, 0.3733, 0.7094], ["S", "4a", 0.2273, 0.6241, 0.8931]]}}, "values": {"formation_energy_eV_per_atom": -0.305, "energy_above_hull_meV_per_atom": 33, "cohesive_energy_eV_per_atom": 3.46, "band_gap_eV": 0.69, "gap_is_direct": false, "least_direct_gap_eV": 0.71, "density_g_per_cm3": 5.0, "volume_Å3_per_atom": 21.28, "magnetic_order": "none", "formation_energy_with_spin_orbit_eV_per_atom": -0.301, "band_gap_with_spin_orbit_eV": 0.67, "least_direct_gap_with_spin_orbit_eV": 0.69, "dimensions_of_bonding": 3, "is_polar": false, "nearest_neighbours_Å": {"Ni–S": 2.19, "Sb–S": 2.47, "Ag–S": 2.49}, "neighbours": {"Ag": "4 S at 2.49 to 2.58 Å [AgS₄ tetrahedron, angles 97 to 121°]", "Ni": "4 S at 2.19 to 2.25 Å [NiS₄ square]", "Sb": "4 S (2 at 2.47, 1 at 2.55 and 1 at 3.03 Å) [SbS₄, all to one side, with angles of 76 to 159°]", "S1": "1 Ni at 2.23 Å, 2 Sb at 2.47 and 3.03 Å and 1 Ag at 2.53 Å", "S2": "2 Ni at 2.22 and 2.25 Å (120° apart), 1 Sb at 2.55 Å and 1 Ag at 2.58 Å", "S3": "1 Ni at 2.19 Å, 1 Sb at 2.47 Å and 2 Ag at 2.49 and 2.52 Å"}, "shortest_distances_of_other_pairs_Å": {"Ni–Sb": 3.39, "Ag–Ag": 3.52, "Ag–Sb": 3.8, "Ni–Ni": 3.87, "Ag–Ni": 3.93}, "lowest_mixture_of_other_formulas": [{"formula": "AgSbS2", "space_group": "C2/c", "share_of_atoms": 0.667, "formation_energy_eV_per_atom": -0.264, "structure_is_from": "the Materials Project"}, {"formula": "NiS", "space_group": "P6_3/mmc", "share_of_atoms": 0.333, "formation_energy_eV_per_atom": -0.486}], "energy_above_that_mixture_meV_per_atom": 33}, "notes_on_the_results": {"notes": ["With a gap as narrow as this crystal's, r²SCAN can put the wrong valley lowest, as it does in Ge.", "Through its 4 S, Ag shares corners with 2 Ag (Ag–S–Ag 90°), 5 Ni and 5 Sb. Through its 4 S, Ni shares edges with 2 Sb, and corners with 5 Ag, 2 Ni (Ni–S–Ni 120°) and 1 Sb. Through its 4 S, Sb shares edges with 2 Ni, and corners with 5 Ag, 1 Ni and 2 Sb (Sb–S–Sb 111°).", "The formation energy is relative to fcc Ag, ferromagnetic fcc Ni, rhombohedral Sb and orthorhombic S₈.", "No lower state came from starting with parallel spins.", "The band gap is indirect, from a point near k = (0.27, 0, 0) to a point near k = (0.38, 0, 0). At their nearest, the two edges' k-points lie 0.13 Å⁻¹ apart. The least direct gap lies at a point near k = (0.34, 0, 0). Here k is in the reciprocal axes of the conventional cell."]}, "run_times": {"relaxation_and_ground_state": ["The learned potential PET-OMat, first guess at the structure, which DFT may not use (24 atoms): 8 s on 4 vCPUs (Intel Xeon).", "r²SCAN single point, 4 runs (24 atoms, 24 k-points): from 21 s (light settings) to 58 s (spin-polarised) on 4 vCPUs (AMD EPYC), summing to 2.4 min.", "r²SCAN single point, 2 runs (24 atoms): 17 s (80 k-points) and 21 s (96 k-points) on 16 vCPUs (AMD EPYC).", "r²SCAN relaxation (24 atoms, 40 k-points, 8 steps): 28 s on 16 vCPUs (AMD EPYC).", "r²SCAN single point with band energies, 3 runs (24 atoms, 48 k-points): from 17 s (bands at 14 k-points) to 40 s (bands at 79 k-points) on 16 vCPUs, summing to 87 s.", "r²SCAN+SOC single point with band energies (24 atoms, 24 k-points, bands at 15 k-points): 44 s on 16 vCPUs (AMD EPYC).", "Together these used 63 vCPU-minutes."]}}